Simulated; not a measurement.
{"formula": "Sr2RhZn", "space_group": "Amm2", "property": "orbital make-up of the electronic states", "method": {"name": "r²SCAN, with Löwdin's projections of the states", "program": "our DFT code", "known_error": "In our tests on 61 crystals, our DFT code and VASP agreed within 0.05 eV on a centre and 1 point on a share nine times in ten, but another choice of orbitals often changes a share by 10 to 60% of itself, and typically moves a centre by 0.1 eV, or by 0.3 for an early metal's d and 0.7 for a metal's p."}, "notes": ["Our DFT code projects the states on free atoms' orbitals, made orthogonal by Löwdin's method, and our own script averages over energy, so counts and shares are approximate.", "A shell's centre is the mean energy of the middle 80% of its filled states, over all its element's atoms, and its marks are the means around their 10% and 90% points. Its count includes its share of the bonds, so a formally empty shell has one too.", "In our tests against measurement (in arXiv:1505.05245 and arXiv:2007.11150), r²SCAN put the d states of Zn and Cd 1.6 to 3.2 eV too high.", "Energies are from the Fermi level, and states are counted down to −12 eV, or −17 for Zn 3d. A shell may have gaps between its marks, so its centre is a mean and needn't be a level. Weight in a distant band can pull a mark far out, and the centre too.", "Densities of states are of both spins, and are converged to about 5%, except beside narrow peaks and in dips. Those at the Fermi level are averaged over about 0.1 eV, so beside a steep edge they take in its tail.", "The rest of the states lies in shells that aren't named, such as most elements' outer s, or in no orbital, as between the atoms. Most metals' empty p shells aren't projected on, so their neighbours' counts and shares take in part of that weight.", "The empty d shell of Sr is projected on for the shares, and not for the counts.", "The d shell of Sr is wide enough to take in part of the neighbours' states, so its weight at the Fermi level can be too high."], "structure": {"cell": {"a": 4.369, "b": 4.521, "c": 11.47}, "sites": [["Sr", "2a", 0, 0, 0], ["Sr", "2b", 0.5, 0, 0.279], ["Rh", "2a", 0, 0, 0.6884], ["Zn", "2b", 0.5, 0, 0.5839]], "relaxed_in": "r²SCAN", "starting_structure": "a calculated one from the Alexandria database"}, "values": {"filled_shells": {"Rh 4d": {"electrons_per_atom": 9.0, "centre_eV": -1.68, "lower_mark_eV": -2.4, "upper_mark_eV": -1.0}, "Zn 3d": {"electrons_per_atom": 10.0, "centre_eV": -7.26, "lower_mark_eV": -7.3, "upper_mark_eV": -7.2}}, "states_at_the_fermi_level_per_eV_per_atom": 0.47, "mean_states_per_eV_per_atom_in_ranges_from_the_fermi_level": {"−1.5 to 0 eV": 0.85, "−0.3 to 0 eV": 0.52, "0 to 0.3 eV": 0.51, "0 to 1.5 eV": 0.71}, "shares_at_the_fermi_level_percent": {"Sr 4d": 40, "Rh 4d": 21, "the rest": 38}, "states_at_the_fermi_level_per_eV_per_atom_of_its_element": {"Sr 4d": 0.38, "Rh 4d": 0.4, "Zn 3d": 0.008}}, "ground_state": {"method": "r²SCAN", "program": "our DFT code", "energy_above_hull_meV_per_atom": 53, "magnetic_order": "none"}, "notes_on_the_results": {"notes": ["Within 1.5 eV of the Fermi level the density of states, per eV and atom and averaged over about 0.1 eV, is highest (2.38) at −1.45 eV. It stays above half of that from −2.12 to −1.27 eV, which reaches beyond those 1.5 eV. Within 1.5 eV of the Fermi level it is lowest (0.28) at −0.50 eV.", "The remaining notes are on the crystal's structure and ground state.", "The crystal lies 53 meV per atom above another structure of this formula, one from Alexandria in space group R3m."]}, "run_times": {"this_property": ["Our DFT code, r²SCAN single point with density of states, 2 runs (4 atoms, 648 k-points, 3,840-point k-mesh for the density of states): 23 to 49 s each on 16 vCPUs.", "Of these, the runs added for the analysis of the shells (methods run: r²SCAN) used 13 vCPU-minutes.", "Of these, the runs added for the analysis of the Fermi level (methods run: r²SCAN) used 6.1 vCPU-minutes.", "A calculation may also rest on runs that weren't added for it."]}}